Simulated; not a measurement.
{"formula": "MoO(SO4)", "space_group": "P-1", "property": "band gap", "method": {"name": "HSE06, without phonons or spin–orbit coupling", "program": "dft", "known_error": "In our one test on a magnet of a 4d or 5d metal HSE06's gap was about 2 eV wider than the measured one, and in 44 magnetic insulators of 3d metals it missed by 0.7 eV on average."}, "notes": ["Those differ slightly, which adds to the error of any difference between the runs, and can by itself fail a check.", "Whether the gap is direct is judged in the zone of the magnetic cell, which is twice as large as the crystal's primitive cell and folds its bands.", "An atomic sphere holds only a third to three quarters of a 4d or 5d ion's spin.", "The remaining notes are on the crystal's structure and ground state.", "The gap in r²SCAN+U may be too narrow, but a U on Mo or W can also open a gap in a crystal that is really a metal.", "r²SCAN+U can choose the wrong magnetic order, or give one to a crystal that really has none."], "caution": "Some of these results are doubtful; see the notes after them.", "values": {"band_gap_eV": 1.8, "gap_type": "direct", "least_direct_gap_eV": 1.8, "sizes_of_the_largest_moments_within_atomic_spheres_μB": {"Mo": 1.53}}, "structure": {"cell": {"a": 5.181, "b": 5.268, "c": 7.367, "alpha": 110.07, "beta": 108.97, "gamma": 92.44}, "sites": [["Mo", "1a", 0, 0, 0], ["Mo", "1g", 0, 0.5, 0.5], ["S", "2i", 0.396, 0.1415, 0.7522], ["O", "2i", 0.0645, 0.2954, 0.236], ["O", "2i", 0.2946, 0.1865, 0.9258], ["O", "2i", 0.2767, 0.8687, 0.5865], ["O", "2i", 0.2987, 0.8258, 0.164], ["O", "2i", 0.3351, 0.3565, 0.6688]], "relaxed_in": "r²SCAN+U (U = 2.7 eV on Mo)", "starting_structure": "a calculated one from the Alexandria database"}, "ground_state": {"method": "r²SCAN+U", "program": "dft", "energy_above_hull_meV_per_atom": 0, "band_gap_eV": 1.58, "magnetic_order": "antiferromagnetic"}, "notes_on_the_results": {"notes": ["HSE06 can hold up moments and open a false gap in a compound of a 4d or 5d metal that is really a metal, as many ruthenates and molybdates are."]}, "run_times": {"this_property": ["HSE06 single point with band energies (28 atoms, 3×3×3 k-mesh, bands at 8 k-points, spin-polarised): 55 s on 16 vCPUs (AMD EPYC).", "PBEsol+U single point, 2 runs (28 atoms, 8 k-points, spin-polarised): 6 to 12 s each on 4 vCPUs.", "PBEsol+U search for the lowest filling of the orbitals (28 atoms, 8 k-points, spin-polarised, light settings): 18 s on 4 vCPUs (AMD EPYC).", "HSE06 single point with band energies (28 atoms, 3×3×3 k-mesh, bands at 8 k-points, spin-polarised): 6.8 min on 16 vCPUs (AMD EPYC).", "Together these used 2.1 vCPU-hours."]}}